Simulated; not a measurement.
{"formula": "FePd4Zn3", "space_group": "P4/mmm", "property": "magnetocrystalline anisotropy and orbital moments", "method": {"name": "r²SCAN with spin–orbit coupling, in the projected form, by second variation, summed by tetrahedra", "program": "dft", "known_error": "On 20 ferromagnetic metals in our tests, given their measured structures and orders, it had the measured easy direction for 16 and the anisotropy constant within a factor of two for 10, but another order can reverse its sign. r²SCAN has no unique form for spins that can tilt. On 60 random magnets with small cells, in the DFT code but with smearing, older PAW data and coarser k-meshes, the spin–orbit part in its multicollinear form, which we trust less, differed from the projected form's by a median of 21%, and had the other sign for 6. In the projected form, second variation came within 10% of self-consistent runs for 56 of the 58 of those that had both."}, "notes": ["The anisotropy is for 0 K, and includes the dipolar energy. We haven't tested the orbital moments against measurements.", "An element's sites are numbered as they come in the structure.", "The remaining notes are on the crystal's structure and ground state.", "r²SCAN puts the magnetic metals Cr, Fe and Co too low in energy beside many of their compounds, so one that has been made can seem unstable, most of all where that element is among its competing phases.", "r²SCAN can give a metal moments that are too large, or that the real one lacks, and can choose the wrong order."], "caution": "Some of these results are doubtful; see the notes after them.", "structure": {"cell": {"a": 2.843, "c": 13.744}, "sites": [["Fe", "1a", 0, 0, 0], ["Pd", "2h", 0.5, 0.5, 0.1267], ["Pd", "2h", 0.5, 0.5, 0.3757], ["Zn", "1b", 0, 0, 0.5], ["Zn", "2g", 0, 0, 0.2511]], "relaxed_in": "r²SCAN", "starting_structure": "a calculated one from the Alexandria database"}, "values": {"anisotropy_constant_MJ_per_m3": -0.41, "anisotropy_energy_meV_per_magnetic_atom": -0.29, "easy_plane_at_right_angles_to": "c", "direction_is_clear_of_the_k_point_error": true, "orbital_moments_μB": {"spins along c": {"Fe": 0.079, "Pd1": 0.019}, "spins along a": {"Fe": 0.05, "Pd1": 0.02}}}, "ground_state": {"method": "r²SCAN", "program": "dft", "energy_above_hull_meV_per_atom": 18, "magnetic_order": "antiferromagnetic"}, "notes_on_the_results": {"notes": ["In the calculated order, spins are parallel out to 12.72 Å, and opposed in all of the Fe–Fe pairs at 13.74 Å and in all at 14.04 Å. The real crystal's pattern can be another.", "Spin–orbit coupling is added to the collinear state by second variation. In r²SCAN the spin moments within atomic spheres are Fe ±3.37, Pd1 ±0.19 μB.", "The spins lie in the plane at right angles to c. Along c they cost 0.287 meV per magnetic atom more, so K = −0.41 MJ/m³, to within about 0.03 from the k-points and how they are summed.", "In meV per magnetic atom, the energy along a less that along c is made of −0.100 from spin–orbit coupling in second variation with smearing, −0.011 from removing the smearing and −0.176 from the dipolar fields between the atoms (without a sample's shape). Half the change in each element's spin–orbit energy is Fe +0.379, Pd −0.481, Zn +0.004. That splits what two elements cause together equally between them, and would add up to the first part if second order were exact.", "Orbital moments are means over a site's atoms, projected on orthogonalised (Löwdin) atomic orbitals, in second variation, and positive where parallel to the atom's spin.", "The elements' parts nearly cancel, so second variation may be far off a self-consistent result.", "The dipolar part is summed over the spin density of the run without spin–orbit coupling. It leaves out each atom's field on itself, taking an atom to be all the points that lie nearest to it. With touching spheres as the atoms, it would be −0.174 meV per magnetic atom, in place of −0.176.", "In its projected form, r²SCAN sees the spin density only along the direction that is being tested, so a tilt of the spins away from that direction has no exchange field.", "The finest k-mesh has 1,296 points. The directions' energies are summed on it by tetrahedra, which have no smearing but converge more slowly with the k-mesh. The density, the spin and orbital moments and the elements' shares have a Gaussian smearing of 0.1 eV. The PAW data and the cutoff, of 561 eV, are the defaults of the DFT code."]}, "run_times": {"this_property": ["r²SCAN single point (16 atoms, 162 k-points, spin-polarised): 56 s on 4 vCPUs (Intel Xeon).", "NumPy and SciPy, dipolar sum over the spin density: 13 s on 4 vCPUs (Intel Xeon).", "r²SCAN single point with force-theorem magnetic anisotropy, continued from the converged state, 2 runs (16 atoms, 162 k-points, spin-polarised): 3.7 min and 12 min (1,296-point k-mesh for the non-self-consistent bands) on 4 vCPUs (Intel Xeon).", "Together these used 66 vCPU-minutes."]}}